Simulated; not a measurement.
{"film": "amorphous In–Ga oxide (In:Ga = 1:1)", "defect": "one H in an oxygen vacancy", "method": "Plane-wave PAW DFT in VASP 6.6.1, with the potentials In_d, Ga_d_GW, Zn, O and H, at 450 eV, in a periodic amorphous cell of about 72 metal atoms, made self-consistent at the one k-point (¼, ¼, ¼). Each run begins with a rough one in PBEsol, which in a charged cell gives a BRMIX warning, as it starts from neutral atoms. Every run is a single point at a structure that r²SCAN relaxed in our DFT code, in a cell that a learned potential had quenched. A defect's structure is a minimum from a search about one site. It needn't be the lowest there, nor its charge the stable one. The cell has one defect for about 100 O, and a uniform background cancels any charge. Its O are matched to the perfect film's by the least movement, which also names any vacant site, and a distance from the defect is from the nearest of that site and its H. r²SCAN and LAK are meta-GGAs, and HSE06 is a screened hybrid. A quadrupole coupling, as NMR sees it, is C_Q = eQV_zz/h, where V_zz is the largest principal value in size of the electric field gradient at the nucleus, with the atoms at rest and no spin. η is that tensor's asymmetry, from 0 to 1, and near 1 the sign of C_Q means little. Q is 2.85783 for ²H, −25.58 for ¹⁷O, 772 for ¹¹⁵In, 107 for ⁷¹Ga and 122 for ⁶⁷Zn, in mb (Pyykkö, Mol. Phys. 116, 1328, 2018), the last good to 8%. The cores are frozen, so their polarisation is left out. The atoms described are any H, any hydroxyl's O, the nearest metal to any H on metal and, where electrons are trapped, the nearby metal or pair of metals whose spheres gain most s electrons in r²SCAN. Beside an H, those must also match the metals that hold the electrons in our DFT code. If that leaves no O or no metal, the most changed one is added, which is that within 4 Å whose 1s level the defect moves most, up or down. In, Ga and Zn count as bonded to O within 2.65, 2.35 and 2.5 Å, and to H within 2.45, 2.2 and 2.25, and H to O within 1.3.", "film's_making": "The film is modelled by 8 cubic, periodic and stoichiometric cells of 180 atoms, with no surface and no hydrogen of their own. A learned potential cooled each from a melt, at 10 K/ps from 1,900 to 700 K, at no pressure. r²SCAN relaxed the cells to zero pressure, though a cube keeps a shear stress of about 1 GPa, and aged them: it put a vacancy (neutral, and +2) or a proton at each O, or a hydride beside each metal atom, relaxed, undid that and relaxed again, and kept any form that was over 0.04 eV lower with no O–O or metal–metal bond. A wider search can still find lower ones. A sputtered or ALD film isn't made so, and its structure may differ.", "known_errors": "Against PySCF's r²SCAN with all electrons in 11 small molecules, the gradients at In, Ga and Zn were on average 10 to 12% too small with the usual potentials, and 2 to 4% with semicore ones, which free the next s and p shells. With either they were about 4% too small at O, and 3% too large at H. In four cells of amorphous InGaZnO₄, semicore potentials raised In's by 10%, Ga's by 9% and Zn's by 4%. No value here is corrected for that. In five defects' cells with the usual potentials, a cutoff of 600 eV or four k-points moved an element's in r²SCAN by under 1% on average. No larger cell was tried, and no second code has repeated a film.", "lab_check": "Against seven measured couplings of Zn, Ga and O in crystalline oxides and hydroxides, r²SCAN's median miss was 20%, which misses our bar of 15%, LAK's 20% and HSE06's 18%. r²SCAN's were 20 to 26% too small at three Ga, 43% at the one Zn, and up to 17% too large at three O. With semicore potentials, which we tried afterwards, its median miss was 18%. We found none at In or H, or in a film.", "series": "Quadrupole couplings: single H atoms in oxygen vacancies in amorphous In–Ga oxide (In:Ga = 1:1)", "cell": {"name": "cell 1, site 140", "atoms_with_no_defect": "In36 Ga36 O108", "side_Å": 13.14, "film's_density_g/cm³": 6.02}, "charge": "+1", "hydrogen_is": "H on metal", "metals_about_the_vacant_site_in_the_perfect_film": "InGa2", "atoms_within_4_Å_of_the_defect_or_described_below,_by_their_numbers_in_this_cell,_xyz_in_Å": "the vacant site: -0.29 -0.03 -0.09; H 179: 0.00 0.00 0.00; Ga 47: 1.06 -1.20 -0.05; In 24: 0.32 1.89 -0.45; O 174: -2.27 0.54 -1.14; O 125: -0.33 -0.52 2.43; O 158: 2.38 1.10 -0.55; Ga 54: -2.61 -1.24 -0.81; O 119: 1.22 -1.56 -1.92; O 91: 0.24 -2.71 0.61; O 176: 0.35 1.32 -2.50; O 133: -0.34 2.43 1.51; Ga 52: -1.16 1.11 2.53; O 113: -2.48 -1.87 0.86; O 150: 2.66 -1.37 0.80; O 123: -1.73 -1.73 -2.34; In 22: -1.31 0.22 -3.14; Ga 44: -1.00 -2.32 2.16; O 118: -1.35 3.12 -0.95; In 20: 2.25 0.33 -2.63; O 168: -2.97 1.00 2.11; Ga 65: -3.31 2.05 -1.16", "nuclei": [{"nucleus": "²H of atom 179", "is": "an H on metal", "neighbours_(and_how_many_O_each_metal_has)": "Ga at 1.60 Å (3 O), In at 1.97 Å (5 O); nearest O at 2.50 and 2.60 Å", "C_Q_MHz": {"r²SCAN": 0.077, "LAK": 0.08, "HSE06": 0.079}, "η": {"r²SCAN": 0.27, "LAK": 0.27, "HSE06": 0.27}}, {"nucleus": "¹⁷O of atom 118", "is": "the most changed O within 4 Å", "neighbours_(and_how_many_O_each_metal_has)": "Ga at 1.90 Å (5 O), In at 2.10 Å (6 O), In at 2.13 Å (5 O), Ga at 2.24 Å (5 O)", "from_the_defect_Å": 3.43, "in_the_perfect_film": "Ga at 1.93 Å (5 O), In at 2.13 Å (6 O), In at 2.13 Å (6 O), Ga at 2.15 Å (5 O)", "moved_from_there_Å": 0.08, "in_the_perfect_film_in_r²SCAN": {"C_Q_MHz": -1.81, "η": 0.67}, "C_Q_MHz": {"r²SCAN": 2.66, "LAK": 2.5, "HSE06": 2.81}, "η": {"r²SCAN": 0.73, "LAK": 0.73, "HSE06": 0.71}}, {"nucleus": "⁷¹Ga of atom 47", "is": "the nearest metal to an H on metal", "neighbours": "O at 1.81, 1.85 and 1.91 Å; H at 1.60 Å; nearest metal Ga at 2.89 Å", "from_the_defect_Å": 1.6, "in_the_perfect_film": "O at 1.80, 1.84, 1.85 and 1.92 Å; nearest metal Ga at 2.88 Å", "moved_from_there_Å": 0.04, "in_the_perfect_film_in_r²SCAN": {"C_Q_MHz": -22.2, "η": 0.35}, "C_Q_MHz": {"r²SCAN": -16.9, "LAK": -17.1, "HSE06": -17.1}, "η": {"r²SCAN": 0.52, "LAK": 0.5, "HSE06": 0.54}}], "other_atoms_within_4_Å": {"columns": "the atom (and its neighbours), its distance from the defect in Å, C_Q in MHz in the perfect film in r²SCAN, the same here in r²SCAN, LAK and HSE06, and η here in r²SCAN", "rows": ["In 24 (5 O and 1 H, was 6 O) 1.97 -109 180 179 190 0.82", "O 174 (InGa2, was In2Ga2) 2.31 -2.84 3.80 3.62 3.93 0.91", "O 125 (Ga3) 2.50 5.25 4.89 4.62 5.04 0.48", "O 158 (In4) 2.68 1.78 1.98 1.79 2.10 0.76", "Ga 54 (4 O) 2.72 -21.3 -26.0 -26.0 -27.0 0.74", "O 119 (In2Ga2) 2.76 -2.63 -2.91 -2.79 -2.96 0.64", "O 91 (Ga3) 2.79 5.41 6.07 5.69 6.30 0.60", "O 176 (In4) 2.83 1.39 1.75 1.63 1.83 0.07", "O 133 (In3Ga) 2.88 -2.75 2.46 -2.30 2.53 0.96", "Ga 52 (4 O) 2.99 11.6 9.8 10.0 9.9 0.70", "O 113 (InGa2) 3.02 2.96 3.59 3.37 3.76 0.92", "O 150 (InGa2) 3.09 5.73 5.67 5.28 5.92 0.56", "O 123 (In2Ga) 3.17 3.91 4.26 3.96 4.47 0.93", "In 22 (6 O) 3.23 183 181 179 189 0.71", "Ga 44 (6 O) 3.29 -13.9 -12.6 -12.8 -12.9 0.62", "In 20 (6 O) 3.48 -251 -268 -265 -284 0.28", "O 168 (InGa2) 3.62 5.18 5.24 4.88 5.44 0.26", "Ga 65 (5 O) 3.81 -19.4 -15.4 -15.5 -16.0 0.77"]}, "run_times": ["r²SCAN ground state, with core levels and field gradients, in VASP, 2 runs (180 atoms): 591 to 832 s each on 16 vCPUs (AMD EPYC, Intel Xeon).", "LAK ground state, with core levels and field gradients, in VASP (180 atoms): 1,197 s on 16 vCPUs (Intel Xeon).", "HSE06 ground state, with core levels and field gradients, in VASP (180 atoms): 3,015 s on 16 vCPUs (Intel Xeon)."]}